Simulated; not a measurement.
{"formula": "BeS", "space_group": "F-43m", "property": "lattice thermal conductivity", "of": {"temperature_K": 600}, "method": {"name": "the phonons' Boltzmann equation with three-phonon, four-phonon and isotope scattering, and wave-like tunnelling between branches, on forces from r²SCAN", "program": "The DFT code, phono3py 4.13 and FourPhonon 1.3, with our own scripts for the force constants", "known_error": "In our test of r²SCAN near 300 K on 44 crystals that are bonded in three dimensions, it lay typically 13% above single crystals' measured values and 50% above polycrystals', and one in ten was off by a factor of 2."}, "notes": ["The conductivity is a mean over directions, for the perfect lattice as it is at 0 K, whether or not that survives to this temperature.", "The force constants were fitted to the forces in 76 randomly displaced supercells, with Born charges found by perturbation theory with r²SCAN.", "The strongest bonds set the cubic forces' share, which says little of a loosely held atom.", "The carriers' medians are weighted by the heat that each mode carries, and that of the free path needn't be the product of the other two. These medians follow whichever modes still carry the heat, so more scattering can raise them.", "Branches are counted from the lowest at each wavevector.", "The phonons' mesh has 9,261 wavevectors, and a listed mode's share of the heat is that of all its equivalent wavevectors together. The modes nearest Γ also stand for the longer waves that the mesh misses, so their shares, and those of the lowest frequencies, depend on the mesh.", "Tunnelling between branches is in the conductivity, and is left out of the shares of the heat and of the medians. Tunnelling isn't calculated again for any figure in grains, with one isotope or without four-phonon scattering.", "The grains' walls are taken to scatter every phonon.", "Wavevectors q are in the reciprocal axes of the conventional cell.", "The remaining notes are on the crystal's structure and ground state.", "The gap in r²SCAN is typically 20 to 30% too narrow, by our tests."], "structure": {"cell": {"a": 4.869}, "sites": [["Be", "4a", 0, 0, 0], ["S", "4c", 0.25, 0.25, 0.25]], "relaxed_in": "r²SCAN", "starting_structure": "a measured one from the Crystallography Open Database"}, "values": {"conductivity_W_per_m_K": 62, "isotopically_pure_conductivity_W_per_m_K": 64, "conductivity_in_100_nm_grains_W_per_m_K": 34, "lattice_thermal_diffusivity_mm2_per_s": 24, "isochoric_heat_capacity_MJ_per_m3_K": 2.63, "heat_carriers": {"median_free_path_nm": 56, "median_speed_km_per_s": 4.9, "median_lifetime_ps": 10, "percent_of_heat_capacity_that_carries_half_the_heat": 4.3}, "frequency_below_which_heat_is_carried_cm-1": {"50%": 157, "90%": 266}, "percent_of_heat_by_frequency_cm-1": {"0 to 50": 14, "50 to 100": 15, "100 to 150": 18, "150 to 200": 16, "200 to 250": 23, "250 to 300": 10, "over 300": 5}, "percent_of_heat_by_branch": {"1": 38, "2": 38, "3": 22, "4": 0, "5": 0, "6": 1}, "modes_that_carry_the_most_heat": [{"branch": 1, "at": "q = (1/21, 1/21, 1/21)", "equivalent_wavevectors": 8, "frequency_cm-1": 29, "speed_km_per_s": 5.1, "lifetime_ps": 440, "percent_of_heat": 4.0}, {"branch": 2, "at": "q = (1/21, 1/21, 1/21)", "equivalent_wavevectors": 8, "frequency_cm-1": 29, "speed_km_per_s": 5.1, "lifetime_ps": 440, "percent_of_heat": 4.0}, {"branch": 3, "at": "q = (2/21, 0, 0)", "equivalent_wavevectors": 6, "frequency_cm-1": 54, "speed_km_per_s": 8.3, "lifetime_ps": 150, "percent_of_heat": 2.7}, {"branch": 1, "at": "q = (2/21, 2/21, 0)", "equivalent_wavevectors": 12, "frequency_cm-1": 42, "speed_km_per_s": 4.5, "lifetime_ps": 290, "percent_of_heat": 2.5}, {"branch": 2, "at": "q = (2/21, 0, 0)", "equivalent_wavevectors": 6, "frequency_cm-1": 40, "speed_km_per_s": 6.0, "lifetime_ps": 220, "percent_of_heat": 1.9}, {"branch": 1, "at": "q = (2/21, 0, 0)", "equivalent_wavevectors": 6, "frequency_cm-1": 40, "speed_km_per_s": 6.0, "lifetime_ps": 220, "percent_of_heat": 1.9}, {"branch": 3, "at": "q = (1/21, 1/21, 1/21)", "equivalent_wavevectors": 8, "frequency_cm-1": 54, "speed_km_per_s": 9.5, "lifetime_ps": 46, "percent_of_heat": 1.5}, {"branch": 1, "at": "q = (1/7, 1/7, 1/21)", "equivalent_wavevectors": 24, "frequency_cm-1": 65, "speed_km_per_s": 4.4, "lifetime_ps": 91, "percent_of_heat": 1.2}], "heat_capacity_weighted_anharmonic_linewidth_percent_of_frequency": 0.89, "cubic_forces_at_classical_thermal_displacements_percent_of_harmonic": 21, "four_phonon_percent_of_heat_carrying_phonons_scattering": 12, "tunnelling_percent_of_conductivity": 1}, "ground_state": {"method": "r²SCAN", "program": "dft", "energy_above_hull_meV_per_atom": 0, "magnetic_order": "none"}, "notes_on_the_results": {"notes": ["The conductivity would be 18% higher without four-phonon scattering, and 6% lower in the relaxation-time approximation.", "Our own correction for the longest sound waves, which phono3py's mesh samples poorly, gives 7% of the conductivity.", "A separate calculation of its harmonic spectrum, by frozen waves, found no imaginary mode at its own wavevectors."]}, "run_times": {"this_property": ["Drawing of randomly displaced supercells: 1 s on 4 vCPUs (AMD EPYC).", "r²SCAN single point, 76 runs: from 3 s (18 atoms, 20 k-points) to 16 s (26 atoms, 20 k-points) on 4 vCPUs, summing to 7.6 min.", "r²SCAN single point, 4 runs (30 atoms): from 5 s (32 k-points) to 7 s (36 k-points) on 16 vCPUs (AMD EPYC), summing to 24 s.", "r²SCAN DFPT permittivity and Born charges with their ground state (2 atoms, 7×7×7 k-mesh, 8×8×8 k-mesh for the field's response in a reduced basis): 6 s on 4 vCPUs (AMD EPYC).", "phono3py and FourPhonon, phonon Boltzmann transport with three-phonon scattering and randomly sampled four-phonon processes, after a fit of force constants to given forces (2 atoms, 9,261 three-phonon q-points): 94 s on 16 vCPUs (Intel Xeon).", "Together these used 62 vCPU-minutes."]}}